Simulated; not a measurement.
{"formula": "LiSrP", "space_group": "P-6m2", "property": "orbital make-up of the electronic states", "method": {"name": "r²SCAN, with Löwdin's projections of the states", "program": "our DFT code", "known_error": "In our tests on 61 crystals, our DFT code and VASP agreed within 0.05 eV on a centre and 1 point on a share nine times in ten, but another choice of orbitals often changes a share by 10 to 60% of itself, and typically moves a centre by 0.1 eV, or by 0.3 for an early metal's d and 0.7 for a metal's p."}, "notes": ["Our DFT code projects the states on free atoms' orbitals, made orthogonal by Löwdin's method, and our own script averages over energy, so counts and shares are approximate.", "A shell's centre is the mean energy of the middle 80% of its filled states, over all its element's atoms, and its marks are the means around their 10% and 90% points. Its count includes its share of the bonds, so a formally empty shell has one too.", "Energies are from the valence-band top, and states are counted down to −17 eV. A shell may have gaps between its marks, so its centre is a mean and needn't be a level. Weight in a distant band can pull a mark far out, and the centre too.", "The shares of the highest filled and the lowest empty state are means over any states that are degenerate with them. Those within 0.3 eV can differ, since a flatter band nearby can outweigh that state.", "The rest of the states lies in shells that aren't named, such as most elements' outer s, or in no orbital, as between the atoms. Most metals' empty p shells aren't projected on, so their neighbours' counts and shares take in part of that weight.", "The empty d shell of Sr is projected on for the shares, and not for the counts.", "The d shell of Sr is wide enough to take in part of the neighbours' states, so its weight in the filled states can be too high.", "The remaining notes are on the crystal's structure and ground state.", "A real form can lie above another if it is made at high pressure or temperature. DFT can also misrank two forms, as r²SCAN puts rutile above anatase, and hcp Co above bcc.", "The gap in r²SCAN is typically 20 to 30% too narrow, by our tests."], "caution": "The crystal's structure or ground state is in some doubt; see the notes after the results.", "values": {"filled_shells": {"P 3p": {"electrons_per_atom": 4.9, "centre_eV": -1.22, "lower_mark_eV": -2.3, "upper_mark_eV": -0.4}}, "shares_within_0.3_eV_of_the_valence_band_top_percent": {"P 3p": 79, "Sr 4d": 18, "the rest": 3}, "shares_within_0.3_eV_of_the_conduction_band_bottom_percent": {"Sr 4d": 61, "P 3p": 6, "the rest": 32}, "shares_of_the_highest_filled_state_percent": {"P 3p": 91, "Sr 4d": 7, "the rest": 2}, "shares_of_the_lowest_empty_state_percent": {"Sr 4d": 51, "P 3p": 11, "the rest": 38}}, "structure": {"cell": {"a": 4.283, "c": 4.25}, "sites": [["Li", "1a", 0, 0, 0], ["Sr", "1d", "1/3", "2/3", 0.5], ["P", "1e", "2/3", "1/3", 0]], "relaxed_in": "r²SCAN", "starting_structure": "a calculated one from the Materials Project"}, "ground_state": {"method": "r²SCAN", "program": "our DFT code", "energy_above_hull_meV_per_atom": 89, "magnetic_order": "none"}, "notes_on_the_results": {"notes": ["The remaining notes are on the crystal's structure and ground state.", "The crystal lies 89 meV per atom above another structure of this formula, one from the Materials Project in space group P6_3/mmc."]}, "run_times": {"this_property": ["Our DFT code, r²SCAN single point with density of states, 2 runs (3 atoms, 294 k-points, 2,925-point k-mesh for the density of states): 8 s each on 4 vCPUs (AMD EPYC).", "Of these, the runs added for the analysis of the shells (methods run: r²SCAN) used 32 vCPU-seconds.", "Of these, the runs added for the analysis of the band edges (methods run: r²SCAN) used 32 vCPU-seconds.", "A calculation may also rest on runs that weren't added for it."]}}